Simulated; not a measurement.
{"material": "amorphous SiO₂/largely crystalline HfO₂ with an oxide layer of 75% Al and 25% W", "family": "dipole layers between amorphous silica and largely crystalline hafnia", "design": {"dopant": "W", "codopant": "Al", "share": 75}, "added_cations_1e14_per_cm2": {"Al": 5.44, "W": 1.81}, "method": "Learned potentials made this structure. NEP89 quenched the two films, and PET-MAD relaxed them, and then, with every mass set to 25 u, melted the middle of the stack at 5000 K, held it at 3200 K for 4.5 ps, cooled it to 1400 K in 9 ps and then to 100 K, and relaxed it. r²SCAN at 500 eV (PAW, Γ point, dipole correction) then relaxed it for up to 12 steps, towards 0.12 eV/Å. Atoms tagged 0 stayed where the potentials put them, and those tagged 2 moved as one body. The undoped stacks' and crystalline oxides' values were calculated beforehand in the DFT code, with the same PAW files. A threshold shift is the vacuum step of a blank, which is the same stack with a layer of HfO₂, less this stack's.", "check_against_measurements": "This method missed its check: for six elements, differences between mean shifts were 0.32 V off, where 0.25 was allowed and predicting no change gives 0.44. That supports a large change's direction, and not its size. The other quantities are unchecked. Measured with Al alone, in other stacks: +40 mV for each 10¹⁴/cm² (Suarez-Segovia et al., IEEE Electron Device Letters), and +0.12 V for 0.56 nm of its oxide (Zheng et al., IEEE Transactions on Electron Devices, 2022). No measured shift was compared for W.", "limits": "There is no silicon channel, gate metal or fixed charge, and the layer was put at the interface by hand. The potentials have no explicit long-range electrostatics. PET-MAD's energies favour large dipoles more than r²SCAN's do, so it probably exaggerates differences between layers. The slab's free faces can set its gap. The melt's height is fixed by an assumed volume for each oxide, which the added thickness mostly repeats.", "note": "This is one small glass. Its step scatters from glass to glass by 0.6 to 1.2 V, depending on the layer, so only the mean of many is a prediction. A state's shares are as the DFT code divides it among the atoms, and another division would give other shares.", "zero_of_the_shifts": "The blank only adds HfO₂ to HfO₂, which should shift nothing, yet its vacuum step lies 0.26 ± 0.05 V from that of the stack with no layer, for an unknown cause. So the zero of these shifts is unsure by about that much, and those from the blank were mostly more negative than the measured ones.", "threshold_shift_of_all_cells_V": {"mean": 0.065, "standard_error": 0.077, "cells": 125, "mean_from_the_stack_with_no_layer": 0.329}, "r2SCAN": {"vacuum_step_hafnia_less_silica_eV": -1.991, "slab_gap_eV": 3.444, "highest_filled_state_shares": {"Si": 0.0, "O": 0.94, "Hf": 0.04, "W": 0.0, "Al": 0.01}, "lowest_empty_state_shares": {"Si": 0.01, "O": 0.39, "Hf": 0.02, "W": 0.57, "Al": 0.01}, "threshold_shift_V": 0.39, "largest_force_left_eV_per_angstrom": 0.115, "dopants": {"Al": {"effective_coordination_number": 4.32, "oxygen_bond_angstrom": 1.788, "share_of_its_oxygens_on_Si": 0.2, "share_of_its_oxygens_on_Hf": 0.5}, "W": {"effective_coordination_number": 4.27, "oxygen_bond_angstrom": 1.807, "share_of_its_oxygens_on_Si": 0.11, "share_of_its_oxygens_on_Hf": 0.33}}, "Si_O_Si_bridges": 45, "oxygens_on_one_Si": 6, "O_O_bonds": 0}, "structure_from_the_learned_potentials": {"cell_angstrom": [10.5, 10.5, 29.0], "elements": "Si Si Si Si O Si O O O O O O O O Si O Si O O O O Si Si O Si O Si Si O Si O Si O O Si O O Si Si O Si O O O Si O Si O O O O O O O O Si O O O Si O O O O O O Si O O O Si O O O O Hf Hf Hf O O Hf O Hf O Hf O O Hf O O Hf Hf O O Hf Hf O O Hf Hf O O O O Hf O O Hf O Hf O O Hf O O O O O O O Hf O O O O Hf Hf O O O O O Hf Hf O O O O O O O O Hf Hf O W O Al O Al Al O O W O O O O O Al O O Al O Al O O", "tags": "10110101010010101001100110010000001010010001110011011111001011010101111012222222211112211112212111111122111221212121221211121121221112221212222211111111111111111111111", "positions_angstrom": [[8.35, 10.46, 11.46], [0.029, 0.477, 6.269], [5.604, 1.214, 10.972], [1.315, 1.09, 9.854], [0.359, 4.674, 5.63], [9.641, 2.694, 11.049], [9.82, 3.483, 7.652], [9.223, 1.287, 11.735], [0.684, 6.24, 7.839], [6.835, 0.479, 11.701], [0.181, 1.954, 5.617], [3.672, 9.9, 7.921], [10.16, 7.665, 9.998], [10.15, 7.222, 5.64], [4.773, 3.706, 9.59], [7.643, 7.976, 5.718], [10.258, 6.251, 9.147], [6.54, 6.491, 7.516], [8.519, 3.264, 5.349], [5.098, 0.128, 9.886], [1.628, 7.519, 11.884], [5.299, 6.483, 8.528], [2.772, 0.63, 7.319], [0.952, 9.942, 16.334], [8.75, 7.885, 13.327], [7.267, 3.893, 7.571], [9.726, 9.904, 8.79], [3.106, 2.317, 11.717], [4.418, 3.445, 8.02], [9.18, 8.419, 6.145], [9.658, 9.838, 5.469], [4.358, 3.107, 6.45], [4.987, 6.878, 5.438], [2.139, 1.494, 8.548], [0.758, 3.507, 13.492], [1.559, 10.446, 6.477], [1.184, 7.902, 14.55], [0.732, 6.16, 6.209], [6.57, 6.749, 5.928], [5.275, 8.023, 9.064], [3.713, 6.039, 6.1], [9.44, 8.628, 7.764], [3.912, 6.239, 7.704], [5.86, 2.598, 10.119], [4.34, 9.325, 9.332], [4.868, 4.312, 14.104], [8.556, 4.02, 8.526], [9.779, 0.637, 7.713], [9.153, 7.848, 14.941], [1.128, 5.013, 13.872], [2.232, 6.563, 5.708], [0.374, 2.362, 10.081], [5.342, 5.26, 9.625], [8.808, 9.327, 12.533], [8.539, 3.317, 10.006], [0.281, 6.896, 11.344], [7.074, 5.351, 5.278], [8.817, 5.601, 8.849], [10.114, 3.565, 12.323], [9.993, 3.36, 6.04], [0.472, 5.516, 10.455], [2.328, 1.026, 11.094], [3.708, 4.437, 5.752], [0.612, 10.14, 9.63], [3.584, 1.677, 6.361], [2.173, 2.875, 12.908], [7.146, 3.866, 5.946], [3.482, 3.47, 10.586], [3.408, 8.776, 10.551], [8.528, 10.03, 9.887], [3.134, 8.061, 11.972], [5.812, 2.971, 5.716], [0.973, 2.993, 19.264], [0.651, 6.792, 23.669], [7.654, 6.791, 23.662], [4.154, 0.173, 22.192], [5.903, 2.837, 23.292], [7.654, 0.175, 22.193], [5.903, 4.308, 21.899], [9.406, 6.836, 21.706], [9.403, 2.837, 23.299], [4.206, 2.91, 19.33], [4.055, 9.553, 18.438], [5.872, 0.193, 18.071], [0.716, 9.675, 18.409], [5.905, 6.835, 21.706], [9.404, 4.308, 21.908], [0.546, 4.784, 18.273], [0.476, 8.215, 19.83], [4.092, 5.664, 20.09], [7.724, 9.867, 17.376], [7.654, 5.422, 22.189], [7.65, 3.985, 23.719], [0.715, 5.657, 20.066], [0.654, 5.424, 22.195], [7.676, 4.684, 17.954], [0.44, 6.031, 16.471], [7.342, 8.313, 19.254], [10.219, 0.961, 15.667], [2.502, 1.774, 19.653], [4.128, 8.262, 20.014], [9.436, 3.508, 17.97], [2.4, 1.588, 21.71], [2.402, 9.561, 21.908], [9.402, 1.956, 19.429], [0.621, 0.504, 20.057], [7.265, 7.324, 13.44], [0.652, 0.175, 22.195], [5.905, 1.585, 21.709], [5.774, 6.964, 19.528], [2.4, 6.839, 21.711], [8.395, 0.406, 15.76], [4.154, 5.423, 22.19], [3.489, 9.169, 15.901], [4.155, 6.79, 23.665], [2.316, 8.378, 18.154], [9.402, 9.559, 21.903], [4.154, 3.982, 23.718], [4.207, 0.424, 20.093], [5.904, 9.557, 21.902], [6.006, 1.574, 19.592], [7.808, 0.575, 19.976], [7.602, 5.801, 20.018], [0.653, 1.542, 23.67], [4.878, 7.756, 17.749], [9.081, 7.398, 19.689], [2.403, 2.837, 23.295], [2.518, 5.403, 18.225], [7.652, 9.233, 23.72], [0.65, 9.235, 23.72], [2.486, 0.428, 18.201], [9.358, 6.035, 18.27], [2.389, 6.994, 19.641], [2.402, 8.087, 23.296], [4.154, 9.232, 23.719], [0.654, 3.985, 23.722], [9.455, 8.536, 17.692], [7.654, 1.542, 23.669], [6.793, 3.482, 16.428], [4.153, 1.54, 23.664], [2.404, 4.309, 21.906], [9.403, 1.588, 21.712], [5.904, 8.085, 23.292], [9.402, 8.086, 23.292], [9.722, 6.86, 12.533], [5.196, 3.294, 15.604], [4.534, 1.642, 12.13], [4.388, 6.008, 13.977], [0.188, 2.697, 14.805], [7.123, 7.254, 15.199], [4.227, 7.517, 16.156], [5.738, 5.288, 18.262], [4.943, 1.648, 15.238], [2.034, 9.424, 14.712], [4.054, 6.865, 12.513], [9.787, 0.768, 17.86], [7.392, 2.974, 19.23], [6.91, 8.663, 16.238], [5.438, 6.814, 15.127], [1.426, 6.178, 15.052], [7.893, 6.074, 16.34], [3.076, 9.215, 13.179], [4.111, 4.547, 18.546], [3.137, 6.347, 15.304], [9.43, 7.02, 16.555], [0.976, 0.242, 14.081], [3.996, 3.734, 16.85]]}, "structure_after_r2SCAN": {"cell_angstrom": [10.5, 10.5, 29.0], "elements": "Si Si Si Si O Si O O O O O O O O Si O Si O O O O Si Si O Si O Si Si O Si O Si O O Si O O Si Si O Si O O O Si O Si O O O O O O O O Si O O O Si O O O O O O Si O O O Si O O O O Hf Hf Hf O O Hf O Hf O Hf O O Hf O O Hf Hf O O Hf Hf O O Hf Hf O O O O Hf O O Hf O Hf O O Hf O O O O O O O Hf O O O O Hf Hf O O O O O Hf Hf O O O O O O O O Hf Hf O W O Al O Al Al O O W O O O O O Al O O Al O Al O O", "tags": "10110101010010101001100110010000001010010001110011011111001011010101111012222222211112211112212111111122111221212121221211121121221112221212222211111111111111111111111", "positions_angstrom": [[8.339, 10.606, 11.37], [0.029, 0.477, 6.269], [5.579, 1.259, 10.959], [1.291, 1.143, 9.852], [0.359, 4.674, 5.63], [9.659, 2.791, 11.02], [9.82, 3.483, 7.652], [9.222, 1.405, 11.718], [0.684, 6.24, 7.839], [6.838, 0.593, 11.696], [0.181, 1.954, 5.617], [3.672, 9.9, 7.921], [10.085, 7.708, 9.964], [10.15, 7.222, 5.64], [4.78, 3.737, 9.567], [7.643, 7.976, 5.718], [10.243, 6.282, 9.131], [6.54, 6.491, 7.516], [8.519, 3.264, 5.349], [5.097, 0.114, 9.926], [1.506, 7.686, 11.866], [5.299, 6.483, 8.528], [2.772, 0.63, 7.319], [0.783, 10.416, 16.081], [8.659, 8.058, 13.147], [7.267, 3.893, 7.571], [9.726, 9.904, 8.79], [3.098, 2.43, 11.691], [4.418, 3.445, 8.02], [9.18, 8.419, 6.145], [9.658, 9.838, 5.469], [4.358, 3.107, 6.45], [4.987, 6.878, 5.438], [2.139, 1.494, 8.548], [0.825, 3.804, 13.382], [1.559, 10.446, 6.477], [0.962, 8.319, 14.371], [0.732, 6.16, 6.209], [6.57, 6.749, 5.928], [5.243, 8.014, 9.106], [3.713, 6.039, 6.1], [9.44, 8.628, 7.764], [3.912, 6.239, 7.704], [5.848, 2.614, 10.084], [4.334, 9.344, 9.304], [4.759, 4.703, 13.928], [8.556, 4.02, 8.526], [9.779, 0.637, 7.713], [8.966, 8.227, 14.755], [1.196, 5.338, 13.643], [2.232, 6.563, 5.708], [0.359, 2.432, 10.023], [5.374, 5.269, 9.618], [8.874, 9.449, 12.35], [8.509, 3.354, 10.011], [0.208, 6.973, 11.321], [7.074, 5.351, 5.278], [8.817, 5.601, 8.849], [10.15, 3.701, 12.257], [9.993, 3.36, 6.04], [0.472, 5.598, 10.459], [2.269, 1.149, 11.123], [3.708, 4.437, 5.752], [0.578, 10.188, 9.673], [3.584, 1.677, 6.361], [2.218, 3.082, 12.88], [7.146, 3.866, 5.946], [3.476, 3.546, 10.545], [3.213, 8.905, 10.384], [8.48, 10.15, 9.811], [2.989, 8.29, 11.839], [5.812, 2.971, 5.716], [0.807, 3.565, 18.997], [0.459, 7.441, 23.4], [7.462, 7.44, 23.392], [3.962, 0.822, 21.922], [5.711, 3.486, 23.022], [7.461, 0.823, 21.924], [5.711, 4.957, 21.63], [9.214, 7.485, 21.437], [9.21, 3.486, 23.029], [4.019, 3.505, 19.106], [3.87, 10.139, 18.152], [5.695, 0.75, 17.807], [0.53, 10.246, 18.152], [5.712, 7.484, 21.437], [9.212, 4.957, 21.638], [0.38, 5.326, 18.032], [0.285, 8.819, 19.58], [3.906, 6.274, 19.828], [7.514, 10.379, 17.073], [7.462, 6.071, 21.919], [7.457, 4.634, 23.45], [0.534, 6.26, 19.806], [0.462, 6.073, 21.925], [7.486, 5.231, 17.754], [0.245, 6.438, 16.179], [7.163, 8.902, 18.962], [10.056, 1.388, 15.39], [2.328, 2.354, 19.378], [3.95, 8.871, 19.742], [9.24, 4.065, 17.773], [2.208, 2.237, 21.44], [2.21, 10.21, 21.638], [9.21, 2.503, 19.162], [0.429, 1.108, 19.789], [7.142, 7.591, 13.227], [0.459, 0.824, 21.925], [5.713, 2.234, 21.439], [5.588, 7.567, 19.253], [2.208, 7.488, 21.441], [8.218, 0.893, 15.458], [3.961, 6.072, 21.921], [3.315, 9.673, 15.651], [3.963, 7.438, 23.395], [2.126, 8.954, 17.904], [9.21, 10.208, 21.633], [3.962, 4.631, 23.448], [4.013, 1.018, 19.816], [5.712, 10.206, 21.633], [5.814, 2.145, 19.324], [7.608, 1.162, 19.738], [7.42, 6.408, 19.753], [0.461, 2.191, 23.4], [4.694, 8.323, 17.494], [8.905, 7.985, 19.407], [2.211, 3.485, 23.025], [2.342, 5.978, 17.974], [7.46, 9.882, 23.45], [0.458, 9.883, 23.451], [2.292, 1.006, 17.927], [9.212, 6.584, 18.038], [2.209, 7.586, 19.375], [2.21, 8.736, 23.026], [3.962, 9.88, 23.449], [0.461, 4.634, 23.452], [9.273, 9.055, 17.42], [7.461, 2.191, 23.399], [6.622, 3.951, 16.265], [3.96, 2.189, 23.394], [2.211, 4.958, 21.636], [9.211, 2.237, 21.443], [5.712, 8.734, 23.022], [9.21, 8.735, 23.023], [9.627, 6.928, 12.501], [5.026, 3.721, 15.452], [4.507, 1.717, 12.105], [4.275, 6.385, 13.829], [0.243, 3.137, 14.764], [6.964, 7.716, 14.98], [4.074, 8.041, 15.9], [5.546, 5.856, 18.026], [4.742, 2.067, 15.135], [1.842, 9.834, 14.471], [4.002, 7.165, 12.33], [9.582, 1.294, 17.586], [7.193, 3.542, 19.019], [6.714, 9.176, 15.938], [5.289, 7.26, 14.945], [1.291, 6.582, 14.798], [7.692, 6.574, 16.17], [2.906, 9.498, 12.985], [3.927, 5.126, 18.302], [2.988, 6.843, 15.084], [9.268, 7.473, 16.348], [0.801, 0.636, 13.794], [3.805, 4.255, 16.643]]}, "run_times": ["melt and quench of 2 cells with the learned potential PET-MAD, 64 runs (167 atoms): 2,477 to 5,431 s each on 4 vCPUs (AMD EPYC, Intel Xeon).", "r²SCAN relaxation, 128 runs (167 atoms): 90 to 1,024 s each on 16 vCPUs (AMD EPYC, Intel Xeon).", "HSE06 single point, 4 runs (167 atoms): 403 to 511 s each on 16 vCPUs (AMD EPYC)."]}